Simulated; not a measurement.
{"formula": "Ce4Ni6Al23", "space_group": "C2/m", "property": "orbital make-up of the electronic states", "method": {"name": "r²SCAN, with Löwdin's projections of the states", "program": "our DFT code", "known_error": "In our tests on 61 crystals, our DFT code and VASP agreed within 0.05 eV on a centre and 1 point on a share nine times in ten, but another choice of orbitals often changes a share by 10 to 60% of itself, and typically moves a centre by 0.1 eV, or by 0.3 for an early metal's d and 0.7 for a metal's p."}, "notes": ["Our DFT code projects the states on free atoms' orbitals, made orthogonal by Löwdin's method, and our own script averages over energy, so counts and shares are approximate.", "A shell's centre is the mean energy of the middle 80% of its filled states, over all its element's atoms, and its marks are the means around their 10% and 90% points. Its count includes its share of the bonds, so a formally empty shell has one too.", "Energies are from the Fermi level, and states are counted down to −12 eV, or −17 for Ce 5d and Al 3p. A shell may have gaps between its marks, so its centre is a mean and needn't be a level. Weight in a distant band can pull a mark far out, and the centre too.", "Densities of states are of both spins, and are converged to about 5%, except beside narrow peaks and in dips. Those at the Fermi level are averaged over about 0.1 eV, so beside a steep edge they take in its tail.", "The rest of the states lies in shells that aren't named, such as most elements' outer s, or in no orbital, as between the atoms. Most metals' empty p shells aren't projected on, so their neighbours' counts and shares take in part of that weight.", "The d shell of Ce is wide enough to take in part of the neighbours' states, so its weight in the filled states and at the Fermi level can be too high.", "These states are calculated without spin–orbit coupling, which would split Ce 4f.", "The remaining notes are on the crystal's structure and ground state.", "r²SCAN leaves the 4f electron of trivalent Ce at the Fermi level, which can make an insulator a metal. A partly filled 4f shell has several states in r²SCAN, and a calculation can end in one that is up to 0.1 eV per atom above the lowest.", "r²SCAN can give a metal moments that are too large, or that the real one lacks, and can choose the wrong order."], "structure": {"cell": {"a": 15.991, "b": 4.102, "c": 18.238, "beta": 113.23}, "sites": [["Ce", "4i", 0.2653, 0, 0.7168], ["Ce", "4i", 0.4292, 0, 0.0926], ["Ni", "4i", 0.0073, 0, 0.6316], ["Ni", "4i", 0.2268, 0, 0.8972], ["Ni", "4i", 0.31, 0, 0.4335], ["Al", "2a", 0, 0, 0], ["Al", "4i", 0.0816, 0, 0.1882], ["Al", "4i", 0.0906, 0, 0.7765], ["Al", "4i", 0.0901, 0, 0.5463], ["Al", "4i", 0.1427, 0, 0.3595], ["Al", "4i", 0.2043, 0, 0.0218], ["Al", "4i", 0.2547, 0, 0.5453], ["Al", "4i", 0.2768, 0, 0.177], ["Al", "4i", 0.3758, 0, 0.9036], ["Al", "4i", 0.3931, 0, 0.3414], ["Al", "4i", 0.4296, 0, 0.5612], ["Al", "4i", 0.4689, 0, 0.7183]], "relaxed_in": "r²SCAN", "starting_structure": "a calculated one from the Materials Project"}, "values": {"filled_shells": {"Ce 5d": {"electrons_per_atom": 2.8, "centre_eV": -2.54, "lower_mark_eV": -6.0, "upper_mark_eV": -0.7}, "Ce 4f": {"electrons_per_atom": 1.1, "centre_eV": -0.42, "lower_mark_eV": -1.9, "upper_mark_eV": -0.1}, "Ni 3d": {"electrons_per_atom": 8.9, "centre_eV": -2.7, "lower_mark_eV": -3.9, "upper_mark_eV": -1.6}, "Al 3p": {"electrons_per_atom": 2.1, "centre_eV": -3.63, "lower_mark_eV": -7.8, "upper_mark_eV": -1.0}}, "states_at_the_fermi_level_per_eV_per_atom": 0.43, "mean_states_per_eV_per_atom_in_ranges_from_the_fermi_level": {"−1.5 to 0 eV": 0.46, "−0.3 to 0 eV": 0.45, "0 to 0.3 eV": 0.44, "0 to 1.5 eV": 1.11}, "shares_at_the_fermi_level_percent": {"Ce 4f": 46, "Al 3p": 26, "Ce 5d": 10, "Ni 3d": 8, "the rest": 9}, "states_at_the_fermi_level_per_eV_per_atom_of_its_element": {"Ce 5d": 0.36, "Ce 4f": 1.65, "Ni 3d": 0.19, "Al 3p": 0.16}}, "ground_state": {"method": "r²SCAN", "program": "our DFT code", "energy_above_hull_meV_per_atom": 0, "magnetic_order": "antiferromagnetic"}, "notes_on_the_results": {"notes": ["Within 1.5 eV of the Fermi level the density of states, per eV and atom and averaged over about 0.1 eV, is highest (1.82) at +1.30 eV. Within 1.5 eV of the Fermi level it is lowest (0.30) at −0.55 eV."]}, "run_times": {"this_property": ["Our DFT code, r²SCAN single point with density of states (66 atoms, 243 k-points, 1,280-point k-mesh for the density of states, spin-polarised): 66 min on 32 vCPUs (AMD EPYC)."]}}